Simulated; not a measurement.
{"formula": "La2AuScTe5", "space_group": "Cmc2_1", "property": "Bader charges", "method": {"name": "r²SCAN+rVV10, with Bader's analysis of the density", "program": "our DFT code", "known_error": "In our tests on over 100 crystals, our DFT code's and VASP's mean charges of an element differed by 0.01 e in the median, and by about 0.3 e at most, in perchlorates, where our DFT code's match a calculation with all the electrons."}, "notes": ["Sites are numbered by element in the order of the structure's list, and are given only where an element's atoms differ by 0.05 e or more.", "A Bader charge is not an oxidation state: in a salt it's usually smaller, and in an alloy it also counts how the atoms share the space.", "Our own script averages the atoms' charges, and gives any maximum of the density on a bond between two like atoms of a non-metal or metalloid to those atoms.", "The values leave out spin–orbit coupling.", "The remaining notes are on the crystal's structure and ground state.", "The ground state's band edges weren't searched for again with spin–orbit coupling, so its gap with that may be too wide. The ground state's two gaps alone don't show whether spin–orbit coupling has inverted the bands.", "Without spin–orbit coupling, a narrow gap in r²SCAN+rVV10 of a compound of Sb, Te, Hg or Tl can be too wide as well as too narrow."], "structure": {"cell": {"a": 4.347, "b": 18.966, "c": 12.997}, "sites": [["La", "4a", 0, 0.115, 0], ["La", "4a", 0, 0.1242, 0.3813], ["Au", "4a", 0, 0.4252, 0.2371], ["Sc", "4a", 0, 0.1871, 0.6803], ["Te", "4a", 0, 0.042, 0.6249], ["Te", "4a", 0, 0.2898, 0.0283], ["Te", "4a", 0, 0.3007, 0.343], ["Te", "4a", 0, 0.3484, 0.6885], ["Te", "4a", 0, 0.499, 0.9164]], "relaxed_in": "r²SCAN+rVV10", "starting_structure": "a calculated one from the Alexandria database"}, "values": {"mean_charges_e": {"La": 1.71, "Au": -0.48, "Sc": 1.67, "Te": -0.92}, "charges_of_unlike_sites_e": {"Te1": -0.49, "Te2": -1.13, "Te3": -0.94, "Te4": -1.18, "Te5": -0.87}, "mean_basin_volumes_Å3": {"La": 23.3, "Au": 25.1, "Sc": 11.9, "Te": 36.9}}, "ground_state": {"method": "r²SCAN+rVV10", "program": "our DFT code", "energy_above_hull_meV_per_atom": 37, "magnetic_order": "none"}, "run_times": {"this_property": ["Our DFT code, r²SCAN+rVV10 single point with Bader charges (18 atoms, 80 k-points): 42 s on 16 vCPUs (AMD EPYC)."]}}